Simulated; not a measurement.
{"formula": "RbNaAgCl3", "space_group": "P2_1/m", "property": "orbital make-up of the electronic states", "method": {"name": "r²SCAN+rVV10, with Löwdin's projections of the states", "program": "our DFT code", "known_error": "In our tests on 61 crystals, our DFT code and VASP agreed within 0.05 eV on a centre and 1 point on a share nine times in ten, but another choice of orbitals often changes a share by 10 to 60% of itself, and typically moves a centre by 0.1 eV, or by 0.3 for an early metal's d and 0.7 for a metal's p."}, "notes": ["Our DFT code projects the states on free atoms' orbitals, made orthogonal by Löwdin's method, and our own script averages over energy, so counts and shares are approximate.", "A shell's centre is the mean energy of the middle 80% of its filled states, over all its element's atoms, and its marks are the means around their 10% and 90% points. Its count includes its share of the bonds, so a formally empty shell has one too.", "Energies are from the valence-band top, and states are counted down to −12 eV, or −17 for Rb 4p and Cl 3p. A shell may have gaps between its marks, so its centre is a mean and needn't be a level. Weight in a distant band can pull a mark far out, and the centre too.", "The shares of the highest filled and the lowest empty state are means over any states that are degenerate with them. Those within 0.3 eV can differ, since a flatter band nearby can outweigh that state.", "These states are calculated without spin–orbit coupling, which would split Rb 4p.", "The remaining notes are on the crystal's structure and ground state.", "r²SCAN+rVV10 puts Cu's and Ag's filled d levels too high, so such a compound's gap is typically 1 to 2 eV too narrow, and can close."], "caution": "Some of these results are doubtful; see the notes after them.", "values": {"filled_shells": {"Rb 4p": {"electrons_per_atom": 6.0, "centre_eV": -9.09, "lower_mark_eV": -9.2, "upper_mark_eV": -9.0}, "Ag 4d": {"electrons_per_atom": 9.9, "centre_eV": -1.94, "lower_mark_eV": -3.5, "upper_mark_eV": -0.4}, "Cl 3p": {"electrons_per_atom": 5.7, "centre_eV": -1.71, "lower_mark_eV": -3.4, "upper_mark_eV": -0.5}}, "shares_within_0.3_eV_of_the_valence_band_top_percent": {"Cl 3p": 55, "Ag 4d": 44, "the rest": 2}, "shares_within_0.3_eV_of_the_conduction_band_bottom_percent": {"Cl 3p": 19, "the rest": 80}, "shares_of_the_highest_filled_state_percent": {"Cl 3p": 54, "Ag 4d": 45, "the rest": 1}, "shares_of_the_lowest_empty_state_percent": {"Cl 3p": 15, "the rest": 84}}, "structure": {"cell": {"a": 8.348, "b": 4.207, "c": 9.562, "beta": 109.1}, "sites": [["Rb", "2e", 0.2272, 0.25, 0.2399], ["Na", "2e", 0.6677, 0.25, 0.1283], ["Ag", "2e", 0.1089, 0.25, 0.6008], ["Cl", "2e", 0.0971, 0.25, 0.863], ["Cl", "2e", 0.5238, 0.25, 0.8321], ["Cl", "2e", 0.7592, 0.25, 0.476]], "relaxed_in": "r²SCAN+rVV10", "starting_structure": "a calculated one from the Alexandria database"}, "ground_state": {"method": "r²SCAN+rVV10", "program": "our DFT code", "energy_above_hull_meV_per_atom": 44, "magnetic_order": "none"}, "notes_on_the_results": {"notes": ["The highest energy at which Rb 4p holds most of the states is −8.94 eV, and the next band begins 5.10 eV above that.", "The rest of the states lies in shells that aren't named, such as most elements' outer s, or in no orbital, as between the atoms. At the conduction-band bottom it is so large that the named shells are a poor description. Most metals' empty p shells aren't projected on, so their neighbours' counts and shares take in part of that weight."]}, "run_times": {"this_property": ["Our DFT code, r²SCAN+rVV10 single point with density of states (12 atoms, 72 k-points, 546-point k-mesh for the density of states): 35 s on 16 vCPUs (Intel Xeon)."]}}